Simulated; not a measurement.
{"formula": "La3CuSiSe7", "space_group": "P6_3", "property": "Bader charges", "method": {"name": "r²SCAN+rVV10, with Bader's analysis of the density", "program": "our DFT code", "known_error": "In our tests on over 100 crystals, our DFT code's and VASP's mean charges of an element differed by 0.01 e in the median, and by about 0.3 e at most, in perchlorates, where our DFT code's match a calculation with all the electrons."}, "notes": ["Sites are numbered by element in the order of the structure's list, and are given only where an element's atoms differ by 0.05 e or more.", "A Bader charge is not an oxidation state: in a salt it's usually smaller, and in an alloy it also counts how the atoms share the space.", "Our own script averages the atoms' charges, and gives any maximum of the density on a bond between two like atoms of a non-metal or metalloid to those atoms.", "The remaining notes are on the crystal's structure and ground state.", "r²SCAN+rVV10 puts Cu's and Ag's filled d levels too high, so such a compound's gap is typically 0.6 to 1.1 eV too narrow, and can close."], "structure": {"cell": {"a": 10.713, "c": 6.099}, "sites": [["La", "6c", 0.1281, 0.3565, 0], ["Cu", "2a", 0, 0, 0.4748], ["Si", "2b", "1/3", "2/3", 0.5874], ["Se", "2b", "1/3", "2/3", 0.2191], ["Se", "6c", 0.0899, 0.2516, 0.4855], ["Se", "6c", 0.1079, 0.5837, 0.7292]], "relaxed_in": "r²SCAN+rVV10", "starting_structure": "a calculated one from the Materials Project"}, "values": {"mean_charges_e": {"La": 1.85, "Cu": 0.29, "Si": 2.25, "Se": -1.16}, "charges_of_unlike_sites_e": {"Se1": -1.25, "Se2": -1.09, "Se3": -1.19}, "mean_basin_volumes_Å3": {"La": 21.6, "Cu": 14.6, "Si": 7.9, "Se": 30.8}}, "ground_state": {"method": "r²SCAN+rVV10", "program": "our DFT code", "energy_above_hull_meV_per_atom": 0, "magnetic_order": "none"}, "run_times": {"this_property": ["Our DFT code, r²SCAN+rVV10 single point with Bader charges (24 atoms, 96 k-points): 41 s on 16 vCPUs (AMD EPYC)."]}}